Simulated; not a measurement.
{"molecule": "TiH2F2", "what": "How difluorodihydridotitanium ionises, takes up an electron and breaks into ions, in the gas", "formula": "H2F2Ti", "about": "Each species is calculated as one molecule in vacuum, in its lowest form found. Molecules are chosen to fill series, and some have never been made.", "series": ["The ions of MH2F2, in the gas", "The ions of TiF2X2, in the gas", "The ions of TiHₙF2, in the gas", "The ions of TiH₄₋ₙFₙ, in the gas", "The ions of TiH2Fₙ, in the gas", "Ions by the loss of H from MH2F2, in the gas", "Ions by the loss of X from TiF2X2, in the gas", "Ions by the loss of H from TiH₄₋ₙFₙ, in the gas", "Ions by the loss of H from TiH2Fₙ, in the gas", "Ions by the loss of F from MH2F2, in the gas", "Ions by the loss of F from TiF2X2, in the gas", "Ions by the loss of F from TiHₙF2, in the gas", "Ions by the loss of F from TiH₄₋ₙFₙ, in the gas"], "method": {"program": "PySCF 2.15.1, with density fitting. Our own code converges most of its orbitals, by direct minimisation, moves the atoms, and does some of its sums in a faster order.", "structures": "Relaxed in ωB97X-D3(BJ) and def2-TZVP (def2-SVP on C and H past 12 atoms), with core potentials beyond Kr, and with diffuse s and p functions for an anion. Differences of its forces gave the harmonic vibrations. Hirshfeld's charges and spins rest on spherical, spin-restricted Hartree–Fock atoms in their ground configurations, with fractional fillings.", "search": "A neutral's shapes, conformers and spins were searched with the learned potential OrbMol-v2, and then with DFT. Each ion was relaxed in its likely spins, first in def2-SVP, from the neutral's structure, from forms that the potential proposed and, with up to 8 atoms, from stretched and bent ones. It's the lowest form that any start reached, even if its bonds changed. Other isomers weren't searched for, and may lie lower.", "energies": "Differences of single points on those structures, with all electrons and scalar relativity (X2C), in x2c-TZVPPall with diffuse s, p and d functions (on H, x2c-TZVPall with a diffuse s). Each electronic state is the lowest found in ωB97X-D3(BJ), and the other methods start from it. Open shells are unrestricted, and so is a singlet where that was found to lower it. The main method is ωB97M-V, whose VV10 term is added after convergence, and B2GP-PLYP is a double hybrid. Each species has the spin that is lowest in ωB97M-V, unless all three other functionals put another lower. PBE0, and r²SCAN more so, tend to spread a hole or an extra electron too widely, which makes such ions too stable. An anion counts only if it holds its electron, in ωB97M-V and at its own structure, since the energy of one that doesn't depends on the basis.", "CCSD(T)": "On BHandHLYP's determinant of the same state, in x2c-QZVPPall with diffuse s to f functions (on H, x2c-TZVPPall with diffuse s and p). The empty orbitals are cut to the natural ones with fillings over about 10⁻⁴, and MP2 adds the rest. The valence is correlated, with the outer core of groups 1 to 12 and the filled d shell of groups 13 and 14. It isn't extrapolated to a complete basis.", "shared_terms": "Every method's value includes the same spin–orbit shift, from two-component X2C with Boettger's screening, in a split-valence basis, with 30% exact and 70% non-collinear Slater exchange, whose spin part is scaled where a transition metal's spin would otherwise change. In tests that scaling itself lowered a state by up to 0.14 eV (2% of an ionisation energy), and which states had it isn't recorded. The shift can also miss much of a degenerate level's lowering, which matters most in small radicals of heavy metals. Adiabatic values and thresholds are for 0 K, with the same unscaled zero-point energies. Vertical ones have none. An affinity is positive where the anion lies below the neutral."}, "checks_against_measurements": ["On 24 measured vertical ionisation energies of transition metals' compounds (d⁰ and d¹⁰ halides and oxides, metallocenes and two carbonyls), ωB97M-V is off by a mean of 0.22 eV (2.3%), which passes the limit of 5% that was set beforehand, as do its trends. It had no case like this one, so this counts as unchecked.", "On 23 measured adiabatic ionisation energies of transition metals' compounds (small oxides, carbonyls, Cp compounds and three monofluorides), ωB97M-V is off by a mean of 0.22 eV (2.9%), which passes the limit of 5% that was set beforehand, as do its trends. It had no case like this one, so this counts as unchecked.", "On 36 measured adiabatic electron affinities of transition metals' compounds (mostly oxides and carbonyls, with only two halides), ωB97M-V is off by a mean of 0.20 eV (9.8%), which passes the limit of 12% that was set beforehand, as do its trends. It had no case like this one, so this counts as unchecked.", "On 14 measured vertical detachment energies (two thirds of them of metal halides' closed-shell anions), ωB97M-V is off by a mean of 0.13 eV (2.7%), but that is too few to judge. It gave no value for 1 more. Its mean signed error is -2.0%, and its largest is 0.22 eV. Its differences between related molecules are 17% off, and 5 of the 5 that are clearly not zero have the right sign. The other methods' mean errors are PBE0-D3(BJ) 11.1% on 14, r²SCAN-D4 15.0% on 14, B2GP-PLYP-D3(BJ) 5.4% on 14, CCSD(T) 1.2% on 14.", "On 16 measured thresholds of dissociative ionisation (of halomethanes, three hydrides and three carbonyls), ωB97M-V is off by a mean of 0.25 eV (2.1%), which passes the limit of 3% that was set beforehand, as do its trends. It had no case like this one, so this counts as unchecked.", "Vertical affinities and the other thresholds have no check of their own."], "check_of_the_search": "120 of these molecules, of up to 25 atoms, were drawn at random and calculated again from other starts, with twice the search. Of 63 main-group ones, 59 kept their ionisation energies and adiabatic affinity within 0.05 eV (about 0.5% of an ionisation energy), and in 1 a value changed by over 0.2 eV or only one search found the ion. Of 57 with a transition metal, 54 kept their ionisation energies and adiabatic affinity within 0.05 eV (about 0.5% of an ionisation energy), and in none a value changed by over 0.2 eV or only one search found the ion.", "check_in_a_second_code": "Psi4 1.11 repeated ωB97M-V's single points for 56 small molecules drawn at random, from its own first guess and with no search for the electronic state. Of 99 adiabatic ionisation energies and affinities, 88 agree within 0.02 eV (about 0.2% of an ionisation energy, or 1% of an affinity), and 9 differ by over 0.1 eV. In 8 of those Psi4's total energies are the higher, as they would be if it stopped in a higher state. The median difference is 0.3 meV. ", "doubts": ["Some of these results are doubtful; see the notes after them."], "ionisation": {"vertical_ionisation_energy": {"eV": {"ωB97M-V": 12.08, "PBE0-D3(BJ)": 11.86, "r²SCAN-D4": 11.68, "B2GP-PLYP-D3(BJ)": 11.97, "CCSD(T)": 11.96}, "agreement": "They agree on its sign, and span 0.40 eV (3% of ωB97M-V's).", "of_which_eV": {"spin–orbit": 0.0}}, "adiabatic_ionisation_energy": {"the_ion_is": "rearranged", "eV": {"ωB97M-V": 8.06, "PBE0-D3(BJ)": 8.04, "r²SCAN-D4": 8.23, "B2GP-PLYP-D3(BJ)": 8.03, "CCSD(T)": 8.18}, "agreement": "They agree on its sign, and span 0.20 eV (2% of ωB97M-V's).", "of_which_eV": {"zero-point": 0.05, "spin–orbit": 0.0}}, "the_ion's_relaxation_from_the_neutral's_structure_in_ωB97M-V_eV": -4.07, "the_orbital_that_is_emptied_in_ωB97M-V": {"percent_on": {"H 1s": 57, "Ti 3d": 36, "beyond the free atoms' filled and partly filled shells": 4}, "rms_radius_Å": 1.5, "without_that_electron_it_is_a": "doublet"}, "notes": ["TiH2F2⁺ has 1 new H–H contact at a bonding distance (0.77 Å).", "A spectrum is unlikely to show the adiabatic value, since that form is so unlike the neutral, and a barrier may lie between them.", "In the search's def2-SVP, the lowest form with the neutral's bonds is a doublet 3.3 eV higher, which may not be a minimum."]}, "attachment": {"vertical_electron_affinity": {"eV": {"ωB97M-V": 1.37, "PBE0-D3(BJ)": 1.31, "r²SCAN-D4": 1.1, "B2GP-PLYP-D3(BJ)": 1.23, "CCSD(T)": 1.3}, "agreement": "They agree on its sign, and span 0.27 eV (20% of ωB97M-V's).", "of_which_eV": {"spin–orbit": 0.0}}, "adiabatic_electron_affinity": {"eV": {"ωB97M-V": 1.83, "PBE0-D3(BJ)": 1.74, "r²SCAN-D4": 1.5, "B2GP-PLYP-D3(BJ)": 1.7, "CCSD(T)": 1.74}, "agreement": "They agree on its sign, and span 0.33 eV (18% of ωB97M-V's).", "of_which_eV": {"zero-point": 0.08, "spin–orbit": 0.0}}, "anion's_vertical_detachment_energy": {"eV": {"ωB97M-V": 2.2, "PBE0-D3(BJ)": 2.09, "r²SCAN-D4": 1.8, "B2GP-PLYP-D3(BJ)": 2.04, "CCSD(T)": 2.06}, "agreement": "They agree on its sign, and span 0.40 eV (18% of ωB97M-V's).", "of_which_eV": {"spin–orbit": 0.0}}, "the_ion's_relaxation_from_the_neutral's_structure_in_ωB97M-V_eV": -0.38, "the_extra_electron's_orbital_in_the_relaxed_anion_in_ωB97M-V": {"percent_on": {"Ti 3d": 89, "beyond the free atoms' filled and partly filled shells": 7}, "rms_radius_Å": 1.1, "without_that_electron_it_is_a": "singlet"}}, "breaking": {"a_threshold_is": "The least energy that an electron has to bring, for two parts at rest in their lowest forms. An ion can appear later than that, since no barrier or rate of breaking is calculated, and attachment happens only at the molecule's resonances, which aren't calculated either. A negative threshold means that the step gives out energy. To break a bond into neutrals or an ion pair, an electron usually has to excite the molecule first, which can take several eV more than the energy given. Only the breaks that are listed were calculated, and another, such as one within a ligand or the loss of H2 or HX, may need less.", "breaks": [{"parts": [{"species": "TiHF2", "name": "difluorohydridotitanium", "spins": {"TiHF2": "doublet", "TiHF2⁺": "singlet", "TiHF2⁻": "triplet"}, "in_ωB97M-V_eV": {"adiabatic ionisation energy": 9.05, "adiabatic electron affinity": 1.14}}, {"species": "H", "name": "hydrogen atom", "spins": {"H": "doublet", "H⁺": "singlet", "H⁻": "singlet"}, "in_ωB97M-V_eV": {"adiabatic ionisation energy": 13.45, "adiabatic electron affinity": 0.76}}], "thresholds": [{"bond dissociation energy at 0 K": "TiH2F2 → TiHF2 + H", "eV": {"ωB97M-V": 2.33, "PBE0-D3(BJ)": 2.27, "r²SCAN-D4": 2.53, "B2GP-PLYP-D3(BJ)": 2.32, "CCSD(T)": 2.44}, "agreement": "They agree on its sign, and span 0.26 eV (11% of ωB97M-V's).", "of_which_eV": {"zero-point": -0.21, "spin–orbit": 0.0}}, {"dissociative ionisation": "e⁻ + TiH2F2 → TiHF2⁺ + H + 2 e⁻", "eV": {"ωB97M-V": 11.38, "PBE0-D3(BJ)": 11.26, "r²SCAN-D4": 11.25, "B2GP-PLYP-D3(BJ)": 11.31, "CCSD(T)": 11.4}, "agreement": "They agree on its sign, and span 0.15 eV (1% of ωB97M-V's).", "of_which_eV": {"zero-point": -0.16, "spin–orbit": 0.0}, "dissociation_energy_of_TiH2F2⁺_into_these_in_ωB97M-V_eV": 3.31}, {"dissociative ionisation": "e⁻ + TiH2F2 → TiHF2 + H⁺ + 2 e⁻", "eV": {"ωB97M-V": 15.78, "PBE0-D3(BJ)": 15.91, "r²SCAN-D4": 16.14, "B2GP-PLYP-D3(BJ)": 15.9, "CCSD(T)": 16.04}, "agreement": "They agree on its sign, and span 0.36 eV (2% of ωB97M-V's).", "of_which_eV": {"zero-point": -0.21, "spin–orbit": 0.0}, "dissociation_energy_of_TiH2F2⁺_into_these_in_ωB97M-V_eV": 7.72}, {"dissociative attachment": "e⁻ + TiH2F2 → TiHF2⁻ + H", "eV": {"ωB97M-V": 1.19, "PBE0-D3(BJ)": 1.12, "r²SCAN-D4": 1.48, "B2GP-PLYP-D3(BJ)": 1.26, "CCSD(T)": 1.37}, "agreement": "They agree on its sign, and span 0.36 eV (30% of ωB97M-V's).", "of_which_eV": {"zero-point": -0.26, "spin–orbit": 0.0}, "dissociation_energy_of_TiH2F2⁻_into_these_in_ωB97M-V_eV": 3.02}, {"dissociative attachment": "e⁻ + TiH2F2 → TiHF2 + H⁻", "eV": {"ωB97M-V": 1.57, "PBE0-D3(BJ)": 1.69, "r²SCAN-D4": 1.86, "B2GP-PLYP-D3(BJ)": 1.81, "CCSD(T)": 1.72}, "agreement": "They agree on its sign, and span 0.29 eV (18% of ωB97M-V's).", "of_which_eV": {"zero-point": -0.21, "spin–orbit": 0.0}, "dissociation_energy_of_TiH2F2⁻_into_these_in_ωB97M-V_eV": 3.4}, {"ion pair": "e⁻ + TiH2F2 → TiHF2⁺ + H⁻ + e⁻", "eV": {"ωB97M-V": 10.61, "PBE0-D3(BJ)": 10.68, "r²SCAN-D4": 10.58, "B2GP-PLYP-D3(BJ)": 10.8, "CCSD(T)": 10.68}, "agreement": "They agree on its sign, and span 0.22 eV (2% of ωB97M-V's).", "of_which_eV": {"zero-point": -0.16, "spin–orbit": 0.0}}]}, {"parts": [{"species": "TiH2F", "name": "fluorodihydridotitanium", "spins": {"TiH2F": "doublet", "TiH2F⁺": "triplet", "TiH2F⁻": "triplet"}, "in_ωB97M-V_eV": {"adiabatic ionisation energy, to TiH2F⁺ (rearranged)": 7.5, "adiabatic electron affinity": 1.17}, "notes": ["TiH2F⁺ has 1 new H–H contact at a bonding distance (0.77 Å).", "In the search's def2-SVP, the lowest form with the neutral's bonds is a triplet 2.9 eV higher, which may not be a minimum."]}, {"species": "F", "name": "fluorine atom", "spins": {"F": "doublet", "F⁺": "triplet", "F⁻": "singlet"}, "in_ωB97M-V_eV": {"adiabatic ionisation energy": 17.43, "adiabatic electron affinity": 3.34}}], "thresholds": [{"bond dissociation energy at 0 K": "TiH2F2 → TiH2F + F", "eV": {"ωB97M-V": 5.98, "PBE0-D3(BJ)": 5.97, "r²SCAN-D4": 6.35, "B2GP-PLYP-D3(BJ)": 6.09, "CCSD(T)": 6.19}, "agreement": "They agree on its sign, and span 0.38 eV (6% of ωB97M-V's).", "of_which_eV": {"zero-point": -0.12, "spin–orbit": 0.0}}, {"dissociative ionisation": "e⁻ + TiH2F2 → TiH2F⁺ (rearranged) + F + 2 e⁻", "eV": {"ωB97M-V": 13.48, "PBE0-D3(BJ)": 13.44, "r²SCAN-D4": 13.96, "B2GP-PLYP-D3(BJ)": 13.55, "CCSD(T)": 13.89}, "agreement": "They agree on its sign, and span 0.52 eV (4% of ωB97M-V's).", "of_which_eV": {"zero-point": -0.03, "spin–orbit": 0.0}, "dissociation_energy_of_TiH2F2⁺_into_these_in_ωB97M-V_eV": 5.42}, {"dissociative ionisation": "e⁻ + TiH2F2 → TiH2F + F⁺ + 2 e⁻", "eV": {"ωB97M-V": 23.41, "PBE0-D3(BJ)": 23.4, "r²SCAN-D4": 23.88, "B2GP-PLYP-D3(BJ)": 23.46, "CCSD(T)": 23.52}, "agreement": "They agree on its sign, and span 0.48 eV (2% of ωB97M-V's).", "of_which_eV": {"zero-point": -0.12, "spin–orbit": 0.0}, "dissociation_energy_of_TiH2F2⁺_into_these_in_ωB97M-V_eV": 15.35}, {"dissociative attachment": "e⁻ + TiH2F2 → TiH2F⁻ + F", "eV": {"ωB97M-V": 4.81, "PBE0-D3(BJ)": 4.8, "r²SCAN-D4": 5.23, "B2GP-PLYP-D3(BJ)": 5.03, "CCSD(T)": 5.11}, "agreement": "They agree on its sign, and span 0.43 eV (9% of ωB97M-V's).", "of_which_eV": {"zero-point": -0.2, "spin–orbit": 0.0}, "dissociation_energy_of_TiH2F2⁻_into_these_in_ωB97M-V_eV": 6.64}, {"dissociative attachment": "e⁻ + TiH2F2 → TiH2F + F⁻", "eV": {"ωB97M-V": 2.64, "PBE0-D3(BJ)": 2.75, "r²SCAN-D4": 3.07, "B2GP-PLYP-D3(BJ)": 2.73, "CCSD(T)": 2.85}, "agreement": "They agree on its sign, and span 0.43 eV (16% of ωB97M-V's).", "of_which_eV": {"zero-point": -0.12, "spin–orbit": 0.0}, "dissociation_energy_of_TiH2F2⁻_into_these_in_ωB97M-V_eV": 4.48}, {"ion pair": "e⁻ + TiH2F2 → TiH2F⁺ (rearranged) + F⁻ + e⁻", "eV": {"ωB97M-V": 10.14, "PBE0-D3(BJ)": 10.22, "r²SCAN-D4": 10.67, "B2GP-PLYP-D3(BJ)": 10.2, "CCSD(T)": 10.54}, "agreement": "They agree on its sign, and span 0.53 eV (5% of ωB97M-V's).", "of_which_eV": {"zero-point": -0.03, "spin–orbit": 0.0}}]}], "notes": ["In ωB97M-V the lowest dissociative ionisation here is e⁻ + TiH2F2 → TiHF2⁺ + H + 2 e⁻, at 11.38 eV. It's the lowest in the other methods too.", "In ωB97M-V the lowest dissociative attachment here is e⁻ + TiH2F2 → TiHF2⁻ + H, at 1.19 eV. It's the lowest in the other methods too."]}, "structures": [{"species": "TiH2F2", "spin": "singlet", "starts_relaxed": {"by the learned potential": 16, "by DFT": 5}, "in_ωB97X-D3(BJ)": {"parts": [{"part": "Ti", "count": 1, "Hirshfeld_charge_e": 0.67}, {"part": "H", "count": 2, "distances_Å": {"Ti–H": 1.678}, "Hirshfeld_charge_e": -0.12}, {"part": "F", "count": 2, "distances_Å": {"Ti–F": 1.743}, "Hirshfeld_charge_e": -0.22}], "angles_degrees": {"F–Ti–F": [116], "F–Ti–H": [108], "H–Ti–H": [107]}, "zero_point_energy_eV": 0.462, "harmonic_wavenumbers_cm⁻¹": "187 338 525 547 557 763 841 1825 1869", "atoms_Å": "Ti 0.000 0.000 0.000; H 1.240 -0.895 -0.691; H 0.558 1.577 0.134; F -0.291 -0.616 1.605; F -1.360 -0.012 -1.091"}}, {"species": "TiH2F2⁺", "spin": "doublet", "⟨S²⟩_in_ωB97M-V": 0.75, "starts_relaxed": {"by the learned potential": 22, "by DFT": 9}, "in_ωB97X-D3(BJ)": {"parts": [{"part": "Ti", "count": 1, "Hirshfeld_charge_e": 1.11, "Hirshfeld_spin": 0.97}, {"part": "H", "count": 2, "distances_Å": {"Ti–H": 2.092}, "Hirshfeld_charge_e": 0.11, "Hirshfeld_spin": 0.02}, {"part": "F", "count": 2, "distances_Å": {"Ti–F": 1.726}, "Hirshfeld_charge_e": -0.17, "Hirshfeld_spin": 0.0}], "angles_degrees": {"F–Ti–F": [133], "F–Ti–H": [98, 99, 106], "H–Ti–H": [21]}, "zero_point_energy_eV": 0.51, "harmonic_wavenumbers_cm⁻¹": "70 160 183 283 776 807 857 987 4109", "atoms_Å": "Ti 0.000 0.000 0.000; H 1.375 -1.344 -0.824; H 1.742 -0.678 -0.919; F 0.678 0.498 1.507; F -0.664 0.867 -1.337"}}, {"species": "TiH2F2⁻", "spin": "doublet", "⟨S²⟩_in_ωB97M-V": 0.75, "starts_relaxed": {"by the learned potential": 22, "by DFT": 9}, "in_ωB97X-D3(BJ)": {"parts": [{"part": "Ti", "count": 1, "Hirshfeld_charge_e": 0.19, "Hirshfeld_spin": 0.95}, {"part": "H", "count": 2, "distances_Å": {"Ti–H": 1.789}, "Hirshfeld_charge_e": -0.25, "Hirshfeld_spin": 0.02}, {"part": "F", "count": 2, "distances_Å": {"Ti–F": 1.842}, "Hirshfeld_charge_e": -0.34, "Hirshfeld_spin": 0.01}], "angles_degrees": {"F–Ti–F": [125], "F–Ti–H": [106], "H–Ti–H": [106]}, "zero_point_energy_eV": 0.382, "harmonic_wavenumbers_cm⁻¹": "179 313 439 493 517 600 684 1426 1515", "atoms_Å": "Ti 0.000 0.000 0.000; H 1.367 -0.890 -0.736; H 0.555 1.693 0.165; F -0.182 -0.649 1.714; F -1.342 0.016 -1.261"}}], "notes_on_the_results": {"doubts": ["ωB97M-V is 0.41 eV from CCSD(T) for e⁻ + TiH2F2 → TiH2F⁺ (rearranged) + F + 2 e⁻ (and over 0.35 eV for 1 more threshold), so the main value is unsure.", "CCSD(T) is unsure, since its triples move it by 0.60 eV for e⁻ + TiH2F2 → TiH2F⁺ (rearranged) + F + 2 e⁻.", "In ωB97M-V, TiH2F slid away from the electronic state that it started in."]}, "run_times": ["search over shapes, conformers and spins, with the learned potential OrbMol-v2, 3 runs (4 to 5 atoms): 10 to 16 s each on 4 vCPUs (AMD EPYC).", "ωB97X-D3(BJ) relaxations of a neutral species, with its vibrations, and its single points in four functionals and with spin–orbit coupling, and its ions at that structure, its Hartree–Fock orbitals and its dipole in small fields, in PySCF, 5 runs (1 to 5 atoms): 6 to 321 s each on 4 vCPUs (AMD EPYC).", "CCSD(T) in a quadruple-zeta basis, in PySCF, 15 runs (4 to 5 atoms): 30 to 358 s each on 8 vCPUs (AMD EPYC, Intel Xeon).", "search over the ions' shapes, conformers and spins, with the learned potential OrbMol-v2, 3 runs (4 to 5 atoms): 22 to 25 s each on 4 vCPUs (AMD EPYC).", "ωB97X-D3(BJ) relaxations of a cation, with its vibrations, and its single points in four functionals and with spin–orbit coupling, in PySCF, 5 runs (1 to 5 atoms): 4 to 300 s each on 4 vCPUs (AMD EPYC, Intel Xeon).", "ωB97X-D3(BJ) relaxations of an anion, with its vibrations, and its single points in four functionals and with spin–orbit coupling, in PySCF, 5 runs (1 to 5 atoms): 4 to 388 s each on 4 vCPUs (AMD EPYC, Intel Xeon).", "CCSD(T) in a quadruple-zeta basis, in PySCF, 6 runs (1 atoms): 4 to 8 s each on 4 vCPUs (AMD EPYC)."]}